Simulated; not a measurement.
{"material": "amorphous Ta₅₅Si₄₅ oxide", "nominal_atomic_percent": {"O": 69.47, "Si": 13.74, "Ta": 16.79}, "how_its_cells_were_made": "The learned potential PET-MAD-S 1.6 cooled 6 melts of about 99 atoms (starting temperature 4400 to 4500 K) at 97 to 99 K/ps, with its pressure corrected to DFT's, to 45% of their starting temperature, and then to 300 K in a few ps. VASP, in r²SCAN+rVV10 without spin, then relaxed each glass's atoms and volume at 0 K. Springs kept the hot anions from pairing. So fast a quench leaves more disorder than a real glass has, and the composition may really crystallise or unmix.", "cell": "Number 3 of 6. One cell's values scatter about the glass's.", "atoms_in_the_cell": {"O": 68, "Si": 14, "Ta": 16}, "structure": {"method": "A learned potential's quench, last relaxed in r²SCAN+rVV10 by our DFT code.", "cubic_cell_side_angstrom": 11.402, "positions_angstrom": {"O": [[0.89, 7.81, 9.29], [9.95, 9.36, 7.04], [8.25, 2.51, 6.66], [2.03, 10.58, 5.27], [2.7, 11.12, 2.79], [1.04, 0.99, 9.34], [9.49, 4.82, 6.98], [8.13, 4.14, 1.04], [3.75, 4.54, 6.77], [8.06, 2.88, 4.0], [1.06, 7.51, 3.49], [4.05, 0.81, 4.89], [2.5, 5.91, 10.07], [6.28, 7.36, 9.86], [5.82, 1.98, 3.47], [5.77, 2.88, 0.98], [10.36, 2.99, 5.25], [4.56, 3.3, 10.09], [0.17, 1.08, 0.74], [7.57, 7.41, 3.08], [5.32, 11.32, 1.81], [0.1, 0.39, 6.56], [10.46, 3.22, 2.29], [2.11, 3.56, 8.64], [8.43, 9.81, 2.3], [6.51, 4.91, 2.97], [9.91, 3.19, 10.89], [6.27, 0.69, 6.65], [1.32, 5.57, 6.93], [8.1, 7.85, 0.56], [4.51, 10.19, 6.41], [0.85, 4.81, 4.33], [10.74, 2.64, 7.81], [1.24, 1.58, 3.94], [1.39, 3.64, 2.14], [7.28, 9.56, 6.68], [3.36, 8.69, 9.34], [1.44, 10.04, 8.0], [11.18, 9.88, 4.6], [10.21, 6.82, 10.49], [10.5, 0.51, 3.21], [1.59, 3.02, 6.26], [7.75, 0.33, 4.5], [8.4, 7.2, 6.73], [2.79, 0.8, 7.2], [0.96, 7.48, 0.88], [8.21, 5.27, 10.06], [3.41, 0.22, 11.36], [5.31, 9.73, 11.28], [1.87, 2.56, 11.17], [3.1, 6.33, 5.0], [3.44, 2.2, 2.0], [5.85, 6.38, 4.92], [0.63, 4.69, 11.16], [5.81, 10.16, 8.59], [7.27, 2.92, 10.2], [0.56, 9.78, 2.12], [10.62, 6.67, 5.43], [3.7, 4.22, 3.54], [8.37, 5.55, 4.72], [3.39, 4.6, 0.84], [1.24, 8.18, 6.24], [5.77, 3.55, 5.54], [10.13, 7.8, 2.23], [5.76, 0.9, 10.68], [8.04, 1.42, 1.75], [8.46, 8.5, 8.95], [1.4, 10.03, 10.6]], "Si": [[6.01, 10.55, 6.99], [7.1, 6.09, 3.9], [8.51, 8.7, 7.31], [2.2, 4.27, 7.15], [8.57, 8.21, 2.09], [9.7, 3.23, 6.73], [5.82, 2.53, 10.81], [3.01, 3.76, 2.15], [1.77, 9.15, 9.27], [4.96, 11.29, 0.24], [0.32, 8.19, 2.25], [9.26, 6.06, 5.96], [3.34, 11.28, 6.01], [8.41, 3.86, 10.88]], "Ta": [[0.19, 3.16, 3.88], [1.02, 1.65, 7.52], [8.34, 7.13, 10.26], [1.17, 6.58, 5.21], [0.01, 3.04, 0.67], [7.12, 3.16, 2.36], [4.22, 0.89, 3.02], [0.91, 11.06, 3.58], [0.29, 9.78, 6.42], [6.92, 2.07, 5.37], [1.56, 0.47, 11.01], [2.84, 4.09, 10.44], [0.71, 6.57, 10.7], [4.48, 5.04, 5.07], [5.18, 8.83, 9.68], [8.69, 0.18, 2.95]]}}, "density": {"method": "The volume that VASP's r²SCAN+rVV10 gave after the learned potential's quench.", "known_error": "It was 4% from the measured density (root mean square) in 45 oxide glasses and dense films.", "g_per_cm3": 4.9}, "thermal_conductivity": {"method": "Calculated by the harmonic theory of Allen and Feldman, in r²SCAN+rVV10 without spin, by our plane-wave PAW DFT code. That relaxed the cell's atoms again at its volume, to 0.003 eV/Å, and found its force constants by perturbation theory, at 500 eV and Γ. They were interpolated to 4×4×4 wavevectors, with the long-ranged forces of the Born charges. A mode's diffusivity sums its couplings to the others by the heat flux, and we gave that sum's delta function a Gaussian's standard deviation of 1.3 meV, which is four spacings of the lower half of the modes. The modes have Bose–Einstein statistics, and the structure is frozen at every temperature. Anharmonicity, the long free paths of sound waves, any electrons' heat and a film's interfaces are left out.", "known_error": "It usually reads low, and it failed its check on films. For about 55 bulk oxide glasses at room temperature, it gave a median 0.8 of the measured value, and 0.65 to 1.1 for eight in ten. About a quarter of those were measured as diffusivities, which we multiplied by our own heat capacities. For 19 oxide and nitride films the median was 0.8 too, but that range was 0.5 to 1.6, and it predicted the changes between one laboratory's films no better than assuming none. In–Zn and In–Ga–Zn oxides read 0.45 to 0.75, and no oxide of Hf or Zr could be checked. Other temperatures are nearly unchecked, and the cold values can be much lower still, as Si₃N₄'s was at 100 K.", "at_300_k_w_per_m_k": 0.535, "along_x_y_and_z_at_300_k_w_per_m_k": [0.607, 0.554, 0.443], "by_temperature_w_per_m_k": {"100 K": 0.286, "150 K": 0.378, "200 K": 0.444, "250 K": 0.494, "300 K": 0.535, "400 K": 0.594, "500 K": 0.632, "600 K": 0.657}}, "dielectric_response": {"method": "Perturbation theory in r²SCAN+rVV10 by our DFT code, on a shifted 2×2×2 mesh, with the ions' part from the harmonic modes at Γ. One soft mode can dominate that part in a cell.", "known_error": "These weren't themselves checked against measurements. In 356 oxide cells both constants were a median 2% above those of a method in VASP, whose static constant erred by about 25% against measured oxides. That one was 1.6 to 1.8 times too high for five of nine films with much La or Zr, and only 0.4 to 0.6 of the four highest measured constants, those of Nb₂O₅, SrTa₂O₆, LaLuO₃ and a bismuth borate.", "electronic_dielectric_constant": 3.07, "static_dielectric_constant": 9.22, "mean_born_charges_e": {"O": -2.07, "Si": 3.76, "Ta": 5.52}}, "run_times": ["r²SCAN+rVV10 relaxation, perturbation theory with a field and Allen–Feldman sums in our DFT code (98 atoms): 503 s on 16 vCPUs (AMD EPYC)."]}